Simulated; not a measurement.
{"formula": "La3Te4Br", "space_group": "Pnma", "property": "relaxed structure and formation energy", "method": {"name": "r²SCAN+rVV10", "program": "dft"}, "notes": ["A learned potential took the relaxation's first steps, and DFT finished it. No distortion of lower symmetry was looked for, except any that an order of spins or orbitals brings, so the crystal may be unstable against one.", "The values with spin–orbit coupling rest on a further run, with no atom moved. All the others leave it out.", "The hull is built from a list of measured and predicted phases of these elements, in the same method. Most of those were relaxed by a learned potential and then loosely by DFT, which in a few left the potential's cell as it was.", "A label such as La1 counts that element's sites, in the structure's order.", "Our list of phases has no other structure of this formula, so none was compared.", "Its band edges weren't searched for again with spin–orbit coupling, so its gap with that may be too wide. Its two gaps alone don't show whether spin–orbit coupling has inverted the bands.", "With spin–orbit coupling a gap in r²SCAN+rVV10 is usually too narrow, unless the bands are inverted, so it needn't be nearer the real one than the gap without."], "caution": "Some of these results are doubtful; see the notes after them.", "values": {"formation_energy_eV_per_atom": -1.966, "energy_above_hull_meV_per_atom": 0, "cohesive_energy_eV_per_atom": 4.99, "band_gap_eV": 0.24, "gap_is_direct": true, "least_direct_gap_eV": 0.24, "density_g_per_cm3": 6.46, "volume_Å3_per_atom": 32.34, "magnetic_order": "none", "formation_energy_with_spin_orbit_eV_per_atom": -1.96, "band_gap_with_spin_orbit_eV": 0.08, "least_direct_gap_with_spin_orbit_eV": 0.08, "dimensions_of_bonding": 3, "is_polar": false, "nearest_neighbours_Å": {"La–Br": 3.06, "La–Te": 3.28}, "neighbours": {"La1 and La3": "1 Br at 3.12 to 3.15 Å and 7 Te at 3.31 to 3.39 Å", "La2": "2 Br at 3.06 Å and 6 Te at 3.28 to 3.37 Å", "Te1, Te3 and Te4": "5 La at 3.28 to 3.37 Å", "Te2": "5 La (2 at 3.31, 1 at 3.34 and 2 at 3.39 Å)", "Br": "4 La (2 at 3.06, 1 at 3.12 and 1 at 3.15 Å)"}, "lowest_mixture_of_other_formulas": [{"formula": "La2Te3", "space_group": "Pnma", "share_of_atoms": 0.625, "formation_energy_eV_per_atom": -1.885, "structure_is_by_analogy": true}, {"formula": "LaTeBr", "space_group": "Pnma", "share_of_atoms": 0.375, "formation_energy_eV_per_atom": -2.082, "structure_is_by_analogy": true}], "energy_above_that_mixture_meV_per_atom": -7}, "structure": {"cell": {"a": 16.434, "b": 4.393, "c": 14.335}, "sites": [["La", "4c", 0.1194, 0.25, 0.2506], ["La", "4c", 0.1323, 0.25, 0.5745], ["La", "4c", 0.3742, 0.25, 0.4104], ["Te", "4c", 0.2172, 0.25, 0.0485], ["Te", "4c", 0.2322, 0.25, 0.7777], ["Te", "4c", 0.4275, 0.25, 0.919], ["Te", "4c", 0.476, 0.25, 0.6131], ["Br", "4c", 0.4323, 0.25, 0.203]], "relaxed_in": "r²SCAN+rVV10", "before_relaxation": {"source": "a calculated one from the Materials Project", "space_group": "Pnma", "cell": {"a": 16.513, "b": 4.421, "c": 14.415}, "sites": [["La", "4c", 0.1193, 0.25, 0.2504], ["La", "4c", 0.1322, 0.25, 0.5745], ["La", "4c", 0.3743, 0.25, 0.4103], ["Te", "4c", 0.217, 0.25, 0.0483], ["Te", "4c", 0.2325, 0.25, 0.7769], ["Te", "4c", 0.4276, 0.25, 0.9192], ["Te", "4c", 0.4762, 0.25, 0.6132], ["Br", "4c", 0.432, 0.25, 0.2028]]}}, "notes_on_the_results": {"notes": ["With a gap as narrow as this crystal's, r²SCAN+rVV10 can put the wrong valley lowest, as it does in Ge.", "Through their 7 Te and 1 Br, La1 and La3 each share faces with 3 La, edges with 8 La, and corners with 6 La. Through its 6 Te and 2 Br, La2 shares faces with 2 La, edges with 10 La, and corners with 4 La.", "The formation energy is relative to double hcp La, trigonal Te and solid Br₂.", "The relaxed crystal is itself among the listed phases, one from the Materials Project, and the Materials Project or the COD lists a sample in its space group.", "No moments survive from a start with parallel spins.", "The band gap is direct, at Γ.", "In r²SCAN+rVV10, a gap as narrow as this crystal's is often half the real one, or less."], "on_the_method": {"known_error": "On compounds with a large volume per atom in our tests, it missed measured formation enthalpies by 0.06 eV per atom and volumes by 1.7% on average. Its competing phases and elements may have used any of our builds. Put on one zero, their energies agreed within 0.13 meV per atom in nine of ten, but about one magnetic run in fifty ended in another state."}}, "run_times": {"relaxation_and_ground_state": ["The learned potential PET-MAD, first guess at the structure, which DFT may not use (32 atoms): 16 s on 4 vCPUs (AMD EPYC).", "r²SCAN+rVV10 single point, 4 runs (32 atoms): from 13 s (12 k-points, spin-polarised, light settings) to 26 s (12 k-points, spin-polarised) on 16 vCPUs (AMD EPYC), summing to 84 s.", "r²SCAN+rVV10 single point, 2 runs (32 atoms, 12 k-points): 16 s (light settings) and 24 s on 4 vCPUs (AMD EPYC).", "r²SCAN+rVV10 relaxation (32 atoms, 16 k-points, 6 steps): 35 s on 16 vCPUs (AMD EPYC).", "r²SCAN+rVV10 single point with band energies, 2 runs (32 atoms, 24 k-points): 12 s (bands at 4 k-points) and 67 s (bands at 62 k-points) on 16 vCPUs (AMD EPYC).", "r²SCAN+rVV10+SOC single point with band energies, 2 runs (32 atoms, 12 k-points, bands at 12 k-points): 58 s to 1.8 min each on 16 vCPUs (AMD EPYC).", "Together these used 1.7 vCPU-hours."]}}